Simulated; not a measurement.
{"film": "amorphous In–Ga oxide (In:Ga = 2:1)", "defect": "one H in an oxygen vacancy", "method": "Plane-wave PAW DFT in VASP 6.6.1, with the potentials In_d, Ga_d_GW, Zn, O and H, at 450 eV, in a periodic amorphous cell of about 72 metal atoms, made self-consistent at the one k-point (¼, ¼, ¼). Each run begins with a rough one in PBEsol, which in a charged cell gives a BRMIX warning, as it starts from neutral atoms. Every run is a single point at a structure that r²SCAN relaxed in our DFT code, in a cell that a learned potential had quenched. A defect's structure is a minimum from a search about one site. It needn't be the lowest there, nor its charge the stable one. The cell has one defect for about 100 O, and a uniform background cancels any charge. Its O are matched to the perfect film's by the least movement, which also names any vacant site, and a distance from the defect is from the nearest of that site and its H. r²SCAN and LAK are meta-GGAs, and HSE06 is a screened hybrid. A shift is a core electron's binding energy, as XPS sees it, less its element's mean in the perfect cell. An initial-state shift has no hole, and is that of the depth of r²SCAN's 1s level, for the metals too. A shift with the hole comes from the cost in total energy of taking an electron from one atom's O 1s, In 3d, Ga 2p or Zn 2p shell and out of the cell, while the valence electrons relax, without spin, and the atoms and the other core electrons are held. That cost less the 1s level's depth is set against its mean over eight O, or two atoms of that metal, drawn at random from the perfect cell, and the difference is added to the initial-state shift. A defect's cell is aligned with the perfect one on the levels of the half of the atoms that lie furthest from the defect. The atoms described are any hydroxyl's O, the nearest metal to any H on metal and, where electrons are trapped, the nearby metal or pair of metals whose spheres gain most s electrons in r²SCAN. Beside an H, those must also match the metals that hold the electrons in our DFT code. If that leaves no O or no metal, the most changed one is added, which is that within 4 Å whose 1s level the defect moves most, up or down. In, Ga and Zn count as bonded to O within 2.65, 2.35 and 2.5 Å, and to H within 2.45, 2.2 and 2.25, and H to O within 1.3.", "film's_making": "The film is modelled by 8 cubic, periodic and stoichiometric cells of 180 atoms, with no surface and no hydrogen of their own. A learned potential cooled each from a melt, at 10 K/ps from 1,900 to 700 K, at no pressure. r²SCAN relaxed the cells to zero pressure, though a cube keeps a shear stress of about 1 GPa, and aged them: it put a vacancy (neutral, and +2) or a proton at each O, or a hydride beside each metal atom, relaxed, undid that and relaxed again, and kept any form that was over 0.04 eV lower with no O–O or metal–metal bond. A wider search can still find lower ones. A sputtered or ALD film isn't made so, and its structure may differ.", "known_errors": "An initial-state shift can have the wrong sign beside a defect: in our first 450 or so defects, r²SCAN's hole added 0.4 to 1.0 eV at a hydroxyl, and took 0.3 to 1.0 eV from a metal with trapped electrons, 0.2 ± 0.1 from a hydride's metal and 0.1 ± 0.2 from an O beside a vacancy. Beside a charged defect that was alone, with no free carriers, the shifts would be roughly 0.2 eV higher for each positive charge and lower for each negative one, which can be 100% of them, and that isn't added. The few drawn atoms leave the zero of the shifts with a hole unsure by about 0.04 eV, or 8% of a shift of 0.5 eV. In five defects' cells, a cutoff of 600 eV or four k-points moved r²SCAN's shifts by at most 0.01 eV, or 2% of their mean size. Between gases, such shifts were within about 5% of those of PySCF with all electrons, though each metal had only two or three gases. No larger cell was tried, and no second code has repeated a film.", "lab_check": "Against hydroxyls' measured O 1s shifts in eight crystalline hydroxides and oxyhydroxides, r²SCAN's were 14% (0.16 eV) off on average, mostly too small, which passes our bar of 25%. LAK's and HSE06's were 12% off. In amorphous InGaZnO₄, ZnGa₂O₄ and ZnAl₂O₄, seven separations of O 1s from a metal's line, less the same in that metal's own oxide, were 92% (0.23 eV) off in r²SCAN, which misses that bar, though the sources themselves scatter by 0.1 to 0.3 eV. The shifts of metal–metal bonds in GaSe and InSe had the right sign and were 33% too small, but are too few for a test. No shift at a vacancy or a hydride was checked.", "series": "XPS shifts: single H atoms in oxygen vacancies in amorphous In–Ga oxide (In:Ga = 2:1)", "cell": {"name": "cell 1, site 134", "atoms_with_no_defect": "In48 Ga24 O108", "side_Å": 13.25, "film's_density_g/cm³": 6.44}, "charge": "+1", "hydrogen_is": "H on metal", "metals_about_the_vacant_site_in_the_perfect_film": "In3Ga", "atoms_within_4_Å_of_the_defect_or_described_below,_by_their_numbers_in_this_cell,_xyz_in_Å": "the vacant site: 0.08 -0.49 0.67; H 179: 0.00 0.00 0.00; In 47: 1.53 -0.20 -1.17; In 44: -1.52 -1.08 -0.55; O 143: 0.94 0.51 2.28; Ga 65: -0.94 0.61 2.14; O 169: -1.28 -2.45 1.15; O 81: -2.42 -0.22 1.28; O 85: 0.33 -1.99 -1.64; In 0: 1.89 -1.39 2.29; O 117: -2.07 0.89 -1.39; O 130: 2.68 -1.07 0.37; O 92: 1.97 1.92 -0.66; O 132: -0.86 2.33 1.36; Ga 55: -1.64 2.33 -0.31; O 174: 0.43 0.45 -2.98; In 12: 2.15 1.95 1.40; O 144: 0.54 -1.69 3.87; O 170: -0.56 3.13 -1.68; O 120: 1.34 -3.52 2.27; Ga 51: -2.99 -2.01 1.98; Ga 64: -0.38 -4.02 1.56; O 109: -1.51 0.57 3.85; O 91: -2.33 -2.02 -2.19; In 41: -0.70 -1.45 -3.57; Ga 68: 1.08 -3.67 -1.47; In 43: -1.29 1.77 -3.33", "atoms": [{"line": "O 1s of atom 143", "is": "the most changed O within 4 Å", "neighbours_(and_how_many_O_each_metal_has)": "Ga at 1.89 Å (4 O), In at 2.07 Å (4 O), In at 2.13 Å (5 O)", "from_the_defect_Å": 2.08, "in_the_perfect_film": "In at 2.04 Å (4 O), Ga at 2.04 Å (5 O), In at 2.16 Å (6 O)", "moved_from_there_Å": 0.54, "initial-state_shift_in_r²SCAN_eV": 0.43, "of_which_the_change_from_the_perfect_film_eV": 0.68, "shift_with_the_hole_eV": {"r²SCAN": 0.39, "LAK": 0.4, "HSE06": 0.41}}, {"line": "In 3d of atom 47", "is": "the nearest metal to an H on metal", "neighbours": "O at 2.11, 2.20, 2.22, 2.22 and 2.32 Å; H at 1.94 Å; nearest metal Ga at 3.06 Å", "from_the_defect_Å": 1.94, "in_the_perfect_film": "O at 2.10, 2.19, 2.19, 2.20, 2.20 and 2.47 Å; nearest metal Ga at 3.09 Å", "moved_from_there_Å": 0.17, "initial-state_shift_in_r²SCAN_eV": 0.59, "of_which_the_change_from_the_perfect_film_eV": 0.1, "shift_with_the_hole_eV": {"r²SCAN": 0.44, "LAK": 0.46, "HSE06": 0.47}}], "other_atoms_within_4_Å": {"columns": "the atom (and its neighbours), its distance from the defect in Å, its initial-state shift in r²SCAN, and the change in that from the perfect film, in eV", "rows": ["In 44 (5 O and 1 H, was 6 O) 1.94 0.20 0.46", "Ga 65 (4 O, was 5 O) 2.10 0.38 0.45", "O 169 (InGa2) 2.44 -0.13 -0.28", "O 81 (In2Ga2) 2.59 0.50 0.44", "O 85 (In3Ga) 2.60 0.30 -0.09", "In 0 (5 O, was 6 O) 2.60 0.19 -0.03", "O 117 (In2Ga) 2.65 -0.38 -0.01", "O 130 (In3) 2.68 0.18 0.06", "O 92 (In3Ga, was In2Ga) 2.83 0.67 0.00", "O 132 (InGa2) 2.83 0.81 0.26", "Ga 55 (4 O) 2.87 0.15 0.07", "O 174 (In3Ga) 3.05 0.36 0.02", "In 12 (4 O) 3.22 0.61 0.31", "O 144 (In2Ga) 3.45 -0.26 -0.14", "O 170 (In2Ga2) 3.59 0.42 -0.07", "O 120 (In2Ga2) 3.66 0.17 -0.24", "Ga 51 (5 O) 3.67 -0.08 0.12", "Ga 64 (5 O, was 4 O) 3.68 0.01 -0.25", "O 109 (In2Ga) 3.71 -0.32 0.27", "O 91 (In3) 3.78 -0.35 0.03", "In 41 (6 O) 3.92 0.00 0.06", "Ga 68 (4 O) 3.96 -0.06 -0.17", "In 43 (6 O) 3.98 -0.05 -0.01"]}, "initial-state_shifts_in_r²SCAN_of_the_cell's_107_O": {"mean_change_from_the_perfect_film_of_the_14_within_4_Å_eV": 0.07, "greatest_eV": {"here": 1.12, "at_the_same_sites_in_the_perfect_film": 1.0}, "number_over_+0.8_eV": {"here": 3, "at_the_same_sites_in_the_perfect_film": 2}}, "rough_addition_to_the_shifts_beside_the_defect_if_it_were_alone,_with_no_background_or_free_carriers,_as_a_point_charge_in_the_film's_calculated_static_permittivity_eV": 0.17, "mean_seconds_for_one_hole_on_16_vCPUs,_with_the_last_two_starting_from_r²SCAN's_orbitals": {"the start in PBEsol": 305, "r²SCAN": 496, "LAK": 709, "HSE06": 2849}, "run_times": ["r²SCAN ground state, with core levels and field gradients, in VASP, 2 runs (180 atoms): 442 to 1,201 s each on 16 vCPUs (AMD EPYC).", "single points with a core hole in r²SCAN, then LAK, then HSE06, in VASP, 2 runs (180 atoms): 3,842 to 4,882 s each on 16 vCPUs (AMD EPYC).", "LAK ground state, with core levels and field gradients, in VASP (180 atoms): 1,114 s on 16 vCPUs (Intel Xeon).", "HSE06 ground state, with core levels and field gradients, in VASP (180 atoms): 3,829 s on 16 vCPUs (AMD EPYC)."]}